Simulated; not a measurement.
{"formula": "Sr3Ir3Si2", "space_group": "Pnma", "property": "Bader charges", "method": {"name": "r²SCAN, with Bader's analysis of the density", "program": "our DFT code", "known_error": "In our tests on over 100 crystals, our DFT code's and VASP's mean charges of an element differed by 0.01 e in the median, and by about 0.3 e at most, in perchlorates, where our DFT code's match a calculation with all the electrons."}, "notes": ["Sites are numbered by element in the order of the structure's list, and are given only where an element's atoms differ by 0.05 e or more.", "A Bader charge is not an oxidation state: in a salt it's usually smaller, and in an alloy it also counts how the atoms share the space.", "Our own script averages the atoms' charges, and gives any maximum of the density on a bond between two like atoms of a non-metal or metalloid to those atoms.", "Electrons between the atoms, as in an electride, count as an atom's unless the density has a maximum there.", "The values leave out spin–orbit coupling."], "values": {"mean_charges_e": {"Sr": 1.32, "Ir": -1.76, "Si": 0.66}, "charges_of_unlike_sites_e": {"Sr1": 1.28, "Sr2": 1.35, "Ir1": -1.89, "Ir2": -1.7}, "mean_basin_volumes_Å3": {"Sr": 18.5, "Ir": 30.3, "Si": 14.4}}, "structure": {"cell": {"a": 7.966, "b": 14.605, "c": 6.023}, "sites": [["Sr", "4c", 0.1738, 0.25, 0.0827], ["Sr", "8d", 0.0204, 0.1104, 0.6306], ["Ir", "4c", 0.3241, 0.25, 0.5219], ["Ir", "8d", 0.1513, 0.0396, 0.1179], ["Si", "8d", 0.1344, 0.5921, 0.8772]], "relaxed_in": "r²SCAN", "starting_structure": "a calculated one from the Alexandria database"}, "ground_state": {"method": "r²SCAN", "program": "our DFT code", "energy_above_hull_meV_per_atom": 55, "magnetic_order": "none"}, "run_times": {"this_property": ["Our DFT code, r²SCAN single point with Bader charges (32 atoms, 140 k-points): 73 s on 16 vCPUs (Intel Xeon)."]}}